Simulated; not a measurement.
{"series": "H that takes the H off one passivated site (at H104, a dangling bond on Ga, backed by three As) in a stack of HfO₂ on GaAs(110), by that H", "what_changes": "that H", "about": "These values are gathered from the members' own records, and the series may have further members that aren't given here. A pair of members is compared in the methods that have both. The methods disagree on it if two put it in opposite orders, each by more than any stated margin, and it's otherwise too close to tell if one is within that margin. Signs are counted likewise. A percentage is null where the mean size is within the margin. Agreement between methods doesn't show that they're right.", "quantities": [{"quantity": "the barrier from the start, in eV", "methods_and_checks": ["Plane-wave PAW DFT, with waves that fade out about a cutoff of 510 eV and end at 561, the one k-point (¼, ¼, ¼) and 0.01 eV of Gaussian smearing. A learned potential proposed each route, and r²SCAN and HSE06 each relaxed its ends and its elastic band, unless a member's note says otherwise. The other hybrids are single points on HSE06's path, and the other functionals on r²SCAN's. Each member has its own lowest route, so the partner atoms can differ, as well as what the series changes. A route has a start and an end. Each is this route's own local minimum, with the reactants or the products side by side, and their lowest form can lie well under it. A site alone was relaxed once from the clean stack's structure, with no search for lower forms. Against 10 measured activation energies of H₂'s reaction with dangling bonds and of the H's loss, with zero-point terms, HSE06 was 0.35 eV off on average (16% of their size). That missed our marks, but beat predicting no change between like cases. The others' mean misses were: HISS 0.36 eV (17%), r²SCAN 0.39 eV (18%). At the Si and Ge of a channel, its barriers counted from H₂ in the gas were on average 0.33 eV too low (21%), and its energies to free an H atom 0.48 eV too high (18%). Some of the measured barriers count from H₂ dissolved in the oxide, which could move that first error by 0.1 eV (6%) either way. Those are all in Si, SiGe, SiC or SiO₂, and no other material's, passivant's or step's energy was checked. For HfO₂ on GaAs(110), the HSE06 barrier for holes from GaAs into amorphous HfO₂, as a mean over its interfaces, is 0.92 eV (38%) over the median of 3 laboratories' measurements, which span 0.8 eV. For HfO₂ on GaAs(110), the HSE06 barrier for electrons from the valence edge of GaAs into amorphous HfO₂, as a mean over its interfaces, is 1.04 eV (32%) under one laboratory's measurement. On HfO₂ on GaAs(110): Its faces' As was allowed to bond to the film's metal but not to O, which sets a large dipole. One As atom there is threefold. In HSE06 the film's bands, and probably its defects' levels with them, lie 1.1 eV lower against the channel than on a cation-terminated (001) face, and the barrier for electrons is 1.0 eV in place of 2.1."], "members": [{"member": "H in a bond of the channel, with the charge +1", "note": "The step is Ga–H + H in a bond of the channel → bare Ga + H₂, in a cell of charge +1. In HSE06 and r²SCAN H219 starts on As9 alone, and not midway in a bond.", "HSE06": 1.08, "HISS": 1.31, "r²SCAN": 0.99}, {"member": "a proton on an anion", "note": "The step is Ga–H + H on an anion → bare Ga + H₂, in a cell of charge +1. In r²SCAN another route's start, with the reactants placed otherwise, lies 0.17 eV under this one's, so the barrier from there is that much higher.", "HSE06": 0.09, "HISS": 0.15, "r²SCAN": 0.04}], "agreement": {"margin": 0.05, "all methods": {"on_each_member's_sign": {"agree": 1, "disagree": 0, "too_close_to_tell": 1}, "on_each_pair's_order": {"agree": 1, "disagree": 0}}, "HISS against HSE06": {"on_each_member's_sign": {"agree": 2, "disagree": 0}, "on_each_pair's_order": {"agree": 1, "disagree": 0}, "mean_difference": 0.145, "mean_absolute_difference_as_percent_of_the_mean_size": 24.8, "mean_absolute_difference_in_changes_between_members_as_percent_of_their_mean_size": 17.2}, "r²SCAN against HSE06": {"on_each_member's_sign": {"agree": 1, "disagree": 0, "too_close_to_tell": 1}, "on_each_pair's_order": {"agree": 1, "disagree": 0}, "mean_difference": -0.07, "mean_absolute_difference_as_percent_of_the_mean_size": 12.0, "mean_absolute_difference_in_changes_between_members_as_percent_of_their_mean_size": 4.0}}}, {"quantity": "the reverse barrier, in eV", "methods_and_checks": ["Plane-wave PAW DFT, with waves that fade out about a cutoff of 510 eV and end at 561, the one k-point (¼, ¼, ¼) and 0.01 eV of Gaussian smearing. A learned potential proposed each route, and r²SCAN and HSE06 each relaxed its ends and its elastic band, unless a member's note says otherwise. The other hybrids are single points on HSE06's path, and the other functionals on r²SCAN's. Each member has its own lowest route, so the partner atoms can differ, as well as what the series changes. A route has a start and an end. Each is this route's own local minimum, with the reactants or the products side by side, and their lowest form can lie well under it. A site alone was relaxed once from the clean stack's structure, with no search for lower forms. Against 10 measured activation energies of H₂'s reaction with dangling bonds and of the H's loss, with zero-point terms, HSE06 was 0.35 eV off on average (16% of their size). That missed our marks, but beat predicting no change between like cases. The others' mean misses were: HISS 0.36 eV (17%), r²SCAN 0.39 eV (18%). At the Si and Ge of a channel, its barriers counted from H₂ in the gas were on average 0.33 eV too low (21%), and its energies to free an H atom 0.48 eV too high (18%). Some of the measured barriers count from H₂ dissolved in the oxide, which could move that first error by 0.1 eV (6%) either way. Those are all in Si, SiGe, SiC or SiO₂, and no other material's, passivant's or step's energy was checked. For HfO₂ on GaAs(110), the HSE06 barrier for holes from GaAs into amorphous HfO₂, as a mean over its interfaces, is 0.92 eV (38%) over the median of 3 laboratories' measurements, which span 0.8 eV. For HfO₂ on GaAs(110), the HSE06 barrier for electrons from the valence edge of GaAs into amorphous HfO₂, as a mean over its interfaces, is 1.04 eV (32%) under one laboratory's measurement. On HfO₂ on GaAs(110): Its faces' As was allowed to bond to the film's metal but not to O, which sets a large dipole. One As atom there is threefold. In HSE06 the film's bands, and probably its defects' levels with them, lie 1.1 eV lower against the channel than on a cation-terminated (001) face, and the barrier for electrons is 1.0 eV in place of 2.1."], "members": [{"member": "H in a bond of the channel, with the charge +1", "note": "The step is Ga–H + H in a bond of the channel → bare Ga + H₂, in a cell of charge +1. In HSE06 and r²SCAN H219 starts on As9 alone, and not midway in a bond.", "HSE06": 0.73, "HISS": 0.84, "r²SCAN": 0.66}, {"member": "a proton on an anion", "note": "The step is Ga–H + H on an anion → bare Ga + H₂, in a cell of charge +1. In r²SCAN another route's start, with the reactants placed otherwise, lies 0.17 eV under this one's, so the barrier from there is that much higher.", "HSE06": 0.5, "HISS": 0.55, "r²SCAN": 0.5}], "agreement": {"margin": 0.05, "all methods": {"on_each_member's_sign": {"agree": 2, "disagree": 0}, "on_each_pair's_order": {"agree": 1, "disagree": 0}}, "HISS against HSE06": {"on_each_member's_sign": {"agree": 2, "disagree": 0}, "on_each_pair's_order": {"agree": 1, "disagree": 0}, "mean_difference": 0.08, "mean_absolute_difference_as_percent_of_the_mean_size": 13.0, "mean_absolute_difference_in_changes_between_members_as_percent_of_their_mean_size": 26.1}, "r²SCAN against HSE06": {"on_each_member's_sign": {"agree": 2, "disagree": 0}, "on_each_pair's_order": {"agree": 1, "disagree": 0}, "mean_difference": -0.035, "mean_absolute_difference_as_percent_of_the_mean_size": 5.7, "mean_absolute_difference_in_changes_between_members_as_percent_of_their_mean_size": 30.4}}}, {"quantity": "the reaction energy, in eV", "methods_and_checks": ["Plane-wave PAW DFT, with waves that fade out about a cutoff of 510 eV and end at 561, the one k-point (¼, ¼, ¼) and 0.01 eV of Gaussian smearing. A learned potential proposed each route, and r²SCAN and HSE06 each relaxed its ends and its elastic band, unless a member's note says otherwise. The other hybrids are single points on HSE06's path, and the other functionals on r²SCAN's. Each member has its own lowest route, so the partner atoms can differ, as well as what the series changes. A route has a start and an end. Each is this route's own local minimum, with the reactants or the products side by side, and their lowest form can lie well under it. A site alone was relaxed once from the clean stack's structure, with no search for lower forms. Against 10 measured activation energies of H₂'s reaction with dangling bonds and of the H's loss, with zero-point terms, HSE06 was 0.35 eV off on average (16% of their size). That missed our marks, but beat predicting no change between like cases. The others' mean misses were: HISS 0.36 eV (17%), r²SCAN 0.39 eV (18%). At the Si and Ge of a channel, its barriers counted from H₂ in the gas were on average 0.33 eV too low (21%), and its energies to free an H atom 0.48 eV too high (18%). Some of the measured barriers count from H₂ dissolved in the oxide, which could move that first error by 0.1 eV (6%) either way. Those are all in Si, SiGe, SiC or SiO₂, and no other material's, passivant's or step's energy was checked. For HfO₂ on GaAs(110), the HSE06 barrier for holes from GaAs into amorphous HfO₂, as a mean over its interfaces, is 0.92 eV (38%) over the median of 3 laboratories' measurements, which span 0.8 eV. For HfO₂ on GaAs(110), the HSE06 barrier for electrons from the valence edge of GaAs into amorphous HfO₂, as a mean over its interfaces, is 1.04 eV (32%) under one laboratory's measurement. On HfO₂ on GaAs(110): Its faces' As was allowed to bond to the film's metal but not to O, which sets a large dipole. One As atom there is threefold. In HSE06 the film's bands, and probably its defects' levels with them, lie 1.1 eV lower against the channel than on a cation-terminated (001) face, and the barrier for electrons is 1.0 eV in place of 2.1."], "members": [{"member": "H in a bond of the channel, with the charge +1", "note": "The step is Ga–H + H in a bond of the channel → bare Ga + H₂, in a cell of charge +1. In HSE06 and r²SCAN H219 starts on As9 alone, and not midway in a bond.", "HSE06": 0.35, "HISS": 0.47, "r²SCAN": 0.33}, {"member": "a proton on an anion", "note": "The step is Ga–H + H on an anion → bare Ga + H₂, in a cell of charge +1. In r²SCAN another route's start, with the reactants placed otherwise, lies 0.17 eV under this one's, so the barrier from there is that much higher.", "HSE06": -0.41, "HISS": -0.4, "r²SCAN": -0.46}], "agreement": {"margin": 0.05, "all methods": {"on_each_member's_sign": {"agree": 2, "disagree": 0}, "on_each_pair's_order": {"agree": 1, "disagree": 0}}, "HISS against HSE06": {"on_each_member's_sign": {"agree": 2, "disagree": 0}, "on_each_pair's_order": {"agree": 1, "disagree": 0}, "mean_difference": 0.065, "mean_absolute_difference_as_percent_of_the_mean_size": 17.1, "mean_absolute_difference_in_changes_between_members_as_percent_of_their_mean_size": 14.5}, "r²SCAN against HSE06": {"on_each_member's_sign": {"agree": 2, "disagree": 0}, "on_each_pair's_order": {"agree": 1, "disagree": 0}, "mean_difference": -0.035, "mean_absolute_difference_as_percent_of_the_mean_size": 9.2, "mean_absolute_difference_in_changes_between_members_as_percent_of_their_mean_size": 3.9}}}]}